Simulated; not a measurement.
{"formula": "CdGaAsS", "space_group": "R3m", "property": "point defect", "of": {"defect": "Si on Ga's site"}, "method": {"name": "DD-RSH-CAM supercell at one k-point, with the atoms held where r²SCAN left them after a search in PBEsol, and corrected for its size", "program": "VASP 6.6.1, with our DFT code for the band gap and the permittivities, and pydefect 0.10.1 for the correction", "known_error": "Seventeen donors' levels were 0.19 eV from measured ones on average, but the six deeper than 0.1 eV were 0.4 off and the worst 1.7."}, "notes": ["Charges from +1 to −1 were calculated, in a supercell of 48 atoms whose images lie 10.8 Å apart. There, at one mean-value k-point, away from Γ, VASP relaxed twelve defect structures with PBEsol, and then, with r²SCAN, the best at each charge that the defect held. A relaxation stops, often at its first step in the second functional, once it is predicted to gain under 4 meV more in the first or 8 meV in the second, and that gain is counted. One that runs out of steps may have up to 50 meV left. The size correction (after Kumagai and Oba) uses a static permittivity of 11.3 to 11.7 by axis.", "Only the nearest neighbours are listed, so longer bonds may be left out.", "A shallow level's depth isn't the hybrid's own, since the model takes its mass and permittivity from the study in r²SCAN."], "caution": "Some of these results are doubtful; see the notes after them.", "values": {"host_band_gap_eV": 1.63, "stable_charges": [1, 0], "transition_levels": [{"charges": "+1/0", "above_valence_band_eV": 1.63, "below_conduction_band_eV": 0.0, "kind": "shallow donor"}]}, "structure": {"cell": {"a": 4.05, "c": 20.212}, "sites": [["Cd", "3a", 0, 0, 0], ["Ga", "3a", 0, 0, 0.4996], ["As", "3a", 0, 0, 0.8709], ["S", "3a", 0, 0, 0.3844]], "relaxed_in": "r²SCAN", "starting_structure": "a calculated one, made by putting other elements into a structure from the Materials Project or the Crystallography Open Database and relaxing it with the learned potential PET-OMat"}, "ground_state": {"method": "r²SCAN", "program": "our DFT code", "energy_above_hull_meV_per_atom": 12, "magnetic_order": "none"}, "notes_on_the_results": {"notes": ["VASP then ran DD-RSH-CAM on two of the defect's structures and on the perfect cell, with the atoms held. Those are the states that were stable in r²SCAN or might become so, and the hybrid hasn't tested any other charge. The valence-band top is the perfect cell's highest level, moved by r²SCAN's step from its k-point to the true top, and the gap of 1.6 eV is DD-RSH-CAM's by our DFT code. DD-RSH-CAM's share of exact exchange falls from 100% at short range to 12% at long range, which is the inverse of the crystal's electronic permittivity, and is half way between at 0.4 Å.", "As the Fermi level rises through the gap, the defect's charge goes from +1 to 0. (+1/0) is shallow: no deeper state of its electron was found, and a hydrogen-like model with a calculated band mass of 0.094 free-electron masses binds it by under 0.01 eV. No negative state was found to be stable in the gap.", "Counting from the valence-band top, the study from r²SCAN's energies, in HSE06's gap of 1.4 eV, has (+1/0) shallow, under 0.01 eV from the conduction-band bottom by a hydrogen-like model.", "At a charge of +1, it has 1 S at 2.17 Å and 3 As at 2.40 Å, where Ga had 1 S at 2.33 Å and 3 As at 2.46 Å.", "In DD-RSH-CAM some of the charge is in a band at a charge of 0, so that state is left out.", "These further numbers aren't settled. A state at a charge of 0 isn't counted, since some of the charge is in a band. If it is counted, then by DD-RSH-CAM's own states, at +1 and 0, (+1/0) lies 0.70 eV inside the conduction band. The energy of so spread an electron depends on the cell. At its one k-point, the perfect crystal's lowest empty level lies 1.15 eV above the conduction-band bottom, and the electron gains up to 0.21 eV by exchange with itself.", "The remaining notes are on the crystal's structure and ground state.", "At its size, the gap in r²SCAN is typically 20 to 40% too narrow, by our tests, and can be under half the real one."]}, "run_times": {"this_property": ["Our DFT code, r²SCAN DFPT permittivity and Born charges with their ground state (4 atoms, 256 k-points, further k-points of its own for the field's response): 67 s on 4 vCPUs (AMD EPYC).", "Our DFT code, RPA@r²SCAN dielectric matrix at one q-point with its ground state (4 atoms, 4 k-points, 859 empty bands, 150 eV screening cutoff): 10 s on 4 vCPUs (Intel Xeon).", "Our DFT code, DD-RSH-CAM single point (4 atoms, 196 k-points): 17 s on 16 vCPUs (AMD EPYC).", "Our DFT code, DD-RSH-CAM's screened stand-in single point with band energies (4 atoms, 196 k-points, bands at 2 k-points): 31 s on 16 vCPUs (Intel Xeon).", "Our DFT code, r²SCAN single point (4 atoms, 108 k-points): 4 s on 4 vCPUs (AMD EPYC 9R45).", "Our DFT code, HSE06 single point with band energies (4 atoms, 196 k-points, bands at 2 k-points): 58 s on 16 vCPUs (Intel Xeon).", "Our DFT code, r²SCAN single point with band energies (4 atoms, 196 k-points, bands at 4 k-points): 4 s on 4 vCPUs (AMD EPYC).", "Our DFT code, r²SCAN DFPT Γ-point phonons, permittivity and Born charges with their ground state (4 atoms, 256 k-points, further k-points of its own for the field's response): 25 s on 16 vCPUs (AMD EPYC).", "pydefect, finite-size charge corrections, 12 runs: 1 to 2 s each on 4 vCPUs (AMD EPYC), summing to 20 s.", "Its runs, timed or not, include those on the perfect crystal, and the semilocal search for the defect's structures."]}}